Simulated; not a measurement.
{"formula": "AgSbSe2", "space_group": "C2/c", "property": "effective masses", "method": {"name": "r²SCAN+rVV10 without spin–orbit coupling or phonons, as the bare bands' conductivity masses, averaged over each edge's carriers at 300 K", "program": "The DFT code and BoltzTraP2 26.3.1", "known_error": "In our tests against HSE06 with spin–orbit coupling, r²SCAN's mean masses were 8% off for the electrons of 12 semiconductors and 13% off for the holes of nine, which were mostly too light."}, "notes": ["A carrier's mass is the harmonic mean over directions.", "The distance to the next band is the least at one k-point, among the states within 0.1 eV of the edge.", "Spin–orbit coupling on its heavy atoms can change the masses markedly.", "Coordinates of k are in the reciprocal axes of the conventional cell.", "The remaining notes are on the crystal's structure and ground state.", "r²SCAN+rVV10 puts Cu's and Ag's filled d levels too high, so such a compound's gap is typically 0.6 to 1.1 eV too narrow, and can close."], "caution": "Some of these results are doubtful; see the notes after them.", "structure": {"cell": {"a": 13.331, "b": 4.441, "c": 13.804, "beta": 97.76}, "sites": [["Ag", "4a", 0, 0, 0], ["Ag", "4e", 0, 0.5066, 0.25], ["Sb", "8f", 0.2424, 0, 0.3728], ["Se", "8f", 0.1061, 0.38, 0.9231], ["Se", "8f", 0.1373, 0.0937, 0.1948]], "relaxed_in": "r²SCAN+rVV10", "starting_structure": "a calculated one from the Open Quantum Materials Database"}, "values": {"electron_mass_mₑ": 0.52, "electron_masses_by_direction_mₑ": {"along b": 0.3, "at 8° from the normal to the ab plane": 0.49, "at 8° from a": 2.1}, "electron_density_of_states_mass_mₑ": 1.4, "effective_density_of_conduction_states_at_300_K_per_cm3": 4.1e+19, "conduction_bottom_at": "zone-boundary point k = (1, 0, 0)", "distance_to_the_next_conduction_band_eV": 0.0, "hole_mass_mₑ": 0.61, "hole_masses_by_direction_mₑ": {"at 18° from [101]": 0.39, "along b": 0.68, "at 20° from [10−1]": 1.2}, "hole_density_of_states_mass_mₑ": 1.6, "effective_density_of_valence_states_at_300_K_per_cm3": 5.3e+19, "valence_top_at": "Γ", "distance_to_the_next_valence_band_eV": 0.13}, "ground_state": {"method": "r²SCAN+rVV10", "program": "dft", "energy_above_hull_meV_per_atom": 0, "magnetic_order": "none"}, "notes_on_the_results": {"notes": ["With spin–orbit coupling the valence top is at a point near k = (0, 0.31, 0), so the holes' masses may differ from these."]}, "run_times": {"this_property": ["r²SCAN+rVV10 single point with band energies, 6 runs (16 atoms, 24 k-points): from 14 s (bands at 43 k-points) to 56 s (bands at 320 k-points) on 16 vCPUs (AMD EPYC), summing to 3.5 min.", "r²SCAN+rVV10 single point with band energies (16 atoms, 24 k-points, bands at 2 k-points): 15 s on 4 vCPUs (AMD EPYC).", "BoltzTraP2, band interpolation and Boltzmann transport (16 atoms, 6 bands, 815 irreducible k-points): 33 s on 4 vCPUs (AMD EPYC).", "Together these used 59 vCPU-minutes."]}}